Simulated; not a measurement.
{"formula": "LiWF6", "space_group": "P-1", "property": "a calculation that gave no result", "of": {"calculation": "magnetocrystalline anisotropy", "settings": {"functional": "r2SCAN", "self-consistent": false}}, "method": {"name": "magnetocrystalline anisotropy, for the crystal as relaxed in r²SCAN+U (U = 3 eV on W)", "program": "dft"}, "notes": ["The remaining notes are on the crystal's structure and ground state.", "The gap in r²SCAN+U may be too narrow, but a U on Mo or W can also open a gap in a crystal that is really a metal.", "The magnetic orders were compared without spin–orbit coupling, which is strong on W, and can change which is lowest.", "r²SCAN+U can choose the wrong magnetic order, or give one to a crystal that really has none.", "A U can give moments to a compound with one d electron that really has none, as it does the metal SrVO₃, and VO₂, whose ions really pair."], "caution": "The crystal's structure or ground state is in some doubt; see the notes after the results.", "structure": {"cell": {"a": 5.081, "b": 5.014, "c": 5.333, "alpha": 64.19, "beta": 63.65, "gamma": 61.81}, "sites": [["Li", "1a", 0, 0, 0], ["W", "1h", 0.5, 0.5, 0.5], ["F", "2i", 0.1359, 0.7393, 0.7392], ["F", "2i", 0.2573, 0.6359, 0.2506], ["F", "2i", 0.3676, 0.1493, 0.7439]], "relaxed_in": "r²SCAN+U (U = 3 eV on W)", "starting_structure": "a calculated one from the Alexandria database"}, "ground_state": {"method": "r²SCAN+U", "program": "dft", "energy_above_hull_meV_per_atom": 0, "magnetic_order": "ferromagnetic", "kind_of_order_is_decided_in_this_method": false}, "notes_on_the_results": {"notes": ["The anisotropy is not settled, since second variation couldn't be solved, and self-consistent runs alone aren't made for an order of so low a symmetry. The finest k-mesh has 180 points, with a smearing of 0.05 eV.", "The remaining notes are on the crystal's structure and ground state.", "The magnetic order is undecided, since the lowest states are too close to rank with confidence.", "The gap depends on the order: in r²SCAN+U and on the same k-points, another state, with opposed spins and no net moment, has a gap that is 0.08 eV wider."]}, "run_times": {"this_calculation": ["r²SCAN single point with force-theorem magnetic anisotropy, stopped by an error (8 atoms, 100 k-points, spin-polarised): 20 s on 16 vCPUs (Intel Xeon).", "r²SCAN single point, 2 runs (8 atoms, spin-polarised): 12 s (100 k-points) and 21 s (180 k-points) on 4 vCPUs (AMD EPYC).", "pymatgen, Ewald sums of magnetic dipoles: 1 s on 4 vCPUs (AMD EPYC).", "Together these used 7.6 vCPU-minutes."]}}